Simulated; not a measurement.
{"formula": "Ge2SiS6", "space_group": "Ibam", "property": "elastic stiffness", "method": {"name": "r²SCAN, from the stresses under small strains with the atoms relaxed, at 0 K", "program": "dft", "known_error": "In our tests of r²SCAN on semiconductors and insulators without moments, the bulk modulus was typically 6% from the measured one (167 crystals), and the shear modulus 4%, mostly too high (57)."}, "notes": ["The remaining notes are on the crystal's structure and ground state.", "The gap in r²SCAN is typically 20 to 30% too narrow, by our tests."], "caution": "Some of these results are doubtful; see the notes after them.", "structure": {"cell": {"a": 5.983, "b": 12.701, "c": 11.409}, "sites": [["Ge", "8j", 0.0899, 0.1688, 0], ["Si", "4a", 0, 0, 0.25], ["S", "8j", 0.2175, 0.3344, 0], ["S", "16k", 0.2416, 0.0902, 0.1565]], "relaxed_in": "r²SCAN", "starting_structure": "a calculated one from the Alexandria database"}, "values": {"bulk_modulus_GPa": null, "shear_modulus_GPa": null, "young_modulus_GPa": null, "poisson_ratio": null, "elastically_stable": null, "elastic_constants_GPa": null, "density_g_per_cm3": 2.8}, "ground_state": {"method": "r²SCAN", "program": "dft", "energy_above_hull_meV_per_atom": 52, "magnetic_order": "none"}, "notes_on_the_results": {"notes": ["A strain of about 1% moves atoms by up to 0.44 Å, and that cell ends about 3 meV per atom below the relaxed crystal. So the crystal is unstable, or only a small barrier keeps it from a lower structure, and there are no reliable elastic constants. Atoms of the site S2, counting that element's sites in the structure's order, move furthest, one of them roughly along [01−1], under the strain ε₂ = +1%, ε₄ = −0.7%, ε₆ = +1.3% (x along a and y in the plane of a and b).", "A linear fit to the stresses all the same gives, in GPa, C₁₁ = 58.2, C₁₂ = 10.3, C₁₃ = 13.0, C₂₂ = 38.8, C₂₃ = 33.9, C₃₃ = 67.0, C₄₄ = −56.0, C₅₅ = 10.9, C₆₆ = 19.7 (atoms relaxed under strains of about 1%, x along a and y in the plane of a and b). By those the crystal would be mechanically unstable. These numbers may be far off, and don't count as results.", "That fit includes the lower structure's stress, so its numbers aren't this crystal's.", "The remaining notes are on the crystal's structure and ground state.", "The crystal's relaxation began in space group C2/c with 18 atoms in the primitive cell, and ended within 0.03 Å of the higher symmetry of space group Ibam."]}, "run_times": {"this_property": ["r²SCAN relaxation in a fixed cell for the elastic constants, 8 runs (18 atoms, 45 k-points): from 18 s (7 steps) to 37 s (9 steps) on 16 vCPUs (AMD EPYC), summing to 3.5 min."]}}